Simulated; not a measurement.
{"formula": "Mg2In6Sn", "space_group": "C2/m", "property": "Bader charges", "method": {"name": "r²SCAN, with Bader's analysis of the density", "program": "our DFT code", "known_error": "In our tests on over 100 crystals, our DFT code's and VASP's mean charges of an element differed by 0.01 e in the median, and by about 0.3 e at most, in perchlorates, where our DFT code's match a calculation with all the electrons."}, "notes": ["Sites are numbered by element in the order of the structure's list, and are given only where an element's atoms differ by 0.05 e or more.", "A Bader charge is not an oxidation state: in a salt it's usually smaller, and in an alloy it also counts how the atoms share the space.", "Our own script averages the atoms' charges, and gives any maximum of the density on a bond between two like atoms of a non-metal or metalloid to those atoms.", "Electrons between the atoms, as in an electride, count as an atom's unless the density has a maximum there.", "The values leave out spin–orbit coupling."], "caution": "The crystal's structure or ground state is in some doubt; see the notes after the results.", "structure": {"cell": {"a": 14.317, "b": 3.281, "c": 11.174, "beta": 118.61}, "sites": [["Mg", "4i", 0.3808, 0, 0.7454], ["In", "4i", 0.0348, 0, 0.6752], ["In", "4i", 0.2448, 0, 0.1162], ["In", "4i", 0.3242, 0, 0.4395], ["Sn", "2a", 0, 0, 0]], "relaxed_in": "r²SCAN", "starting_structure": "a calculated one from the Alexandria database"}, "values": {"mean_charges_e": {"Mg": 1.45, "In": -0.3, "Sn": -1.08}, "charges_of_unlike_sites_e": {"In1": -0.28, "In2": -0.11, "In3": -0.52}, "mean_basin_volumes_Å3": {"Mg": 8.0, "In": 29.4, "Sn": 38.2}}, "ground_state": {"method": "r²SCAN", "program": "our DFT code", "energy_above_hull_meV_per_atom": 81, "magnetic_order": "none"}, "notes_on_the_results": {"notes": ["The remaining notes are on the crystal's structure and ground state.", "Another structure of this formula, one from Alexandria in space group P-1, lies 27 meV per atom below the crystal."]}, "run_times": {"this_property": ["Our DFT code, r²SCAN single point with Bader charges (9 atoms, 432 k-points): 12 s on 16 vCPUs (AMD EPYC)."]}}